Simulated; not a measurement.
{"formula": "Sr2ZnPtO6", "space_group": "P2_1/c", "property": "plasma frequency and Fermi velocity", "method": {"name": "r²SCAN", "program": "The DFT code and BoltzTraP2 26.3.1", "known_error": "In our tests on 28 metals, its plasma frequencies missed the measured ones by 13% in the median and were mostly too high, most of all in the magnets Fe and FeSn, at 1.7 and 2.6 times the measured."}, "notes": ["BoltzTraP2 interpolated the bands from 4688 irreducible k-points. The sums over the Fermi surface are at 300 K, without spin–orbit coupling. The plasma frequency is Drude's, unscreened. All electrons are taken to have one mean free path λ, which isn't calculated. Correlations that make electrons heavier are left out.", "These are the figures of the magnetic order that is given, and can change much with that order.", "The remaining notes are on the crystal's structure and ground state.", "Without a U, r²SCAN can turn an insulating oxide or halide with moments into a metal.", "The magnetic orders were compared without spin–orbit coupling, which is strong on Pt, and can change which is lowest.", "r²SCAN can give a metal moments that are too large, or that the real one lacks, and can choose the wrong order."], "caution": "The crystal's structure or ground state is in some doubt; see the notes after the results.", "structure": {"cell": {"a": 5.627, "b": 5.583, "c": 9.7, "beta": 125.39}, "sites": [["Sr", "4e", 0.2529, 0.0233, 0.7496], ["Zn", "2a", 0, 0, 0], ["Pt", "2d", 0.5, 0, 0.5], ["O", "4e", 0.1989, 0.0047, 0.2564], ["O", "4e", 0.2597, 0.716, 0.0303], ["O", "4e", 0.3154, 0.2272, 0.0295]], "relaxed_in": "r²SCAN", "starting_structure": "a calculated one from the Alexandria database"}, "values": {"plasma_frequency_eV": 1.28, "rms_fermi_velocity_1e5_m_per_s": 1.46, "resistivity_times_mean_free_path_1e-16_ohm_m2": 48.3, "lowest_plasma_frequency_eV": 1.2, "highest_plasma_frequency_eV": 1.37, "resistivity_times_mean_free_path_along_best_axis_1e-16_ohm_m2": 43.0, "resistivity_times_mean_free_path_along_worst_axis_1e-16_ohm_m2": 54.5, "spin_polarisation_of_current_percent": -100}, "ground_state": {"method": "r²SCAN", "program": "dft", "energy_above_hull_meV_per_atom": 32, "magnetic_order": "ferromagnetic"}, "notes_on_the_results": {"notes": ["The plasma frequency is 1.37 eV along b, 1.27 at 4° from c and 1.20 at 4° from the normal to the bc plane, with a root mean square of 1.28.", "The resistivity times λ is 43.0 × 10⁻¹⁶ Ω m² along b, 48.8 at 14° from c and 54.5 at 14° from the normal to the bc plane, with a harmonic mean of 48.3.", "The mean plasma frequency is 0.02 eV for the majority spin and 1.28 eV for the minority spin, which add in squares. In these sums the two spins have 0.00 and 0.37 states per eV and atom. With one relaxation time, the current's spin polarisation is 100%, in favour of the minority spin.", "The remaining notes are on the crystal's structure and ground state.", "Spin–orbit coupling takes the ground state's density of states at the Fermi level from 0.38 to 0.25 per eV per atom.", "By the formula's charges, its Pt has four 5d electrons, and in an octahedron spin–orbit coupling usually leaves such an ion with no moment (J = 0). So the real crystal may well have no moments on Pt, and no order of them. In our tests K₂OsBr₆ and Ba₂YIrO₆ kept their moments even with the coupling, though both are really non-magnetic (Warzanowski et al., doi:10.1103/PhysRevB.108.125120, 2023; and Hammerath et al., arXiv:1707.06027, 2017)."]}, "run_times": {"this_property": ["r²SCAN single point with band energies, 21 runs (20 atoms, 400 k-points, spin-polarised): from 40 s (bands at 237 k-points) to 2.0 min (bands at 320 k-points) on 16 vCPUs, summing to 24 min.", "BoltzTraP2, band interpolation and Boltzmann transport, 4 runs (20 atoms, 12 bands): from 3 s (84 irreducible k-points) to 13 s (1,692 irreducible k-points) on 4 vCPUs (AMD EPYC), summing to 24 s.", "BoltzTraP2, band interpolation and Boltzmann transport (20 atoms, 12 bands, 4,688 irreducible k-points): 59 s on 32 vCPUs (AMD EPYC).", "Together these used 7.0 vCPU-hours."]}}